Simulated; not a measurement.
{"formula": "NaReO4", "space_group": "I4_1/a", "property": "relaxed structure and formation energy", "method": {"name": "r²SCAN", "program": "our DFT code", "known_error": "On oxides and halides in our tests, it missed measured formation enthalpies by 0.07 eV per atom and volumes by 1% on average. Its competing phases and elements may have used any of our builds. Put on one zero, their energies agreed within 0.13 meV per atom in nine of ten, but about one magnetic run in fifty ended in another state."}, "notes": ["A learned potential took the relaxation's first steps, and DFT finished it. No distortion of lower symmetry was looked for, except any that an order of spins or orbitals brings, so the crystal may be unstable against one.", "The values with spin–orbit coupling rest on a further run, with no atom moved. All the others leave it out. In our tests on six compounds, our DFT code and VASP differed by 0.01 eV per atom on average in the coupling's effect on the formation energy.", "The hull is built from a list of measured and predicted phases of these elements, in the same method. Most of those were relaxed by a learned potential and then loosely by DFT, which in a few left the potential's cell as it was.", "In our tests the cohesive energies of 22 transition metals missed by 0.4 eV per atom on average, and a compound carries its elements' errors in proportion.", "The formation energy is relative to bcc Na, hcp Re and O₂ molecules.", "The gap in r²SCAN is typically 20 to 30% too narrow, by our tests."], "values": {"formation_energy_eV_per_atom": -1.983, "energy_above_hull_meV_per_atom": 0, "cohesive_energy_eV_per_atom": 5.31, "band_gap_eV": 4.07, "gap_is_direct": true, "least_direct_gap_eV": 4.07, "density_g_per_cm3": 5.49, "volume_Å3_per_atom": 13.78, "magnetic_order": "none", "formation_energy_with_spin_orbit_eV_per_atom": -1.971, "band_gap_with_spin_orbit_eV": 4.01, "least_direct_gap_with_spin_orbit_eV": 4.01, "dimensions_of_bonding": 3, "is_polar": false, "nearest_neighbours_Å": {"Re–O": 1.73, "Na–O": 2.5}, "neighbours": {"Na": "8 O (4 at 2.50 and 4 at 2.61 Å) [NaO₈ triangular dodecahedron]", "Re": "4 O at 1.73 Å [ReO₄ tetrahedron]", "O": "1 Re at 1.73 Å and 2 Na at 2.50 and 2.61 Å"}, "shortest_distances_of_other_pairs_Å": {"Na–Re": 3.78, "Na–Na": 3.94, "Re–Re": 3.94}, "lowest_mixture_of_other_formulas": [{"formula": "Re2O7", "space_group": "P2_12_12_1", "share_of_atoms": 0.5, "formation_energy_eV_per_atom": -1.64, "structure_is_from": "the Materials Project"}, {"formula": "Na3ReO5", "space_group": "P3_121", "share_of_atoms": 0.5, "formation_energy_eV_per_atom": -1.944, "structure_is_from": "the Materials Project"}], "energy_above_that_mixture_meV_per_atom": -191}, "measured": ["The measured melting point is 693 K, by differential scanning calorimetry (Cholsaipant et al., Journal of Thermal Analysis and Calorimetry, 2022).", "The measured quadrupole coupling of its Re atoms is 284.54 MHz, for ¹⁸⁷Re, at 291.8 K, by nuclear quadrupole resonance, on a powder (Widdifield et al., 2011).", "Measured: density 5.24 g/cm³.", "Measured: density 5.39 g/cm³.", "Measured: formation enthalpy -1042 kJ/mol (298.15 K).", "Measured: formation enthalpy -249.4 kcal/mol (298 K)."], "structure": {"origin_choice": 2, "cell": {"a": 5.345, "c": 11.575}, "sites": [["Na", "4a", 0, 0.25, 0.125], ["Re", "4b", 0, 0.25, 0.625], ["O", "16f", 0.1351, 0.0188, 0.7094]], "relaxed_in": "r²SCAN", "before_relaxation": {"source": "a calculated one from the Materials Project", "space_group": "I4_1/a", "origin_choice": 2, "cell": {"a": 5.331, "c": 11.548}, "sites": [["Na", "4a", 0, 0.25, 0.125], ["Re", "4b", 0, 0.25, 0.625], ["O", "16f", 0.1378, 0.017, 0.7101]]}}, "notes_on_the_results": {"notes": ["Through its 8 O, Na shares edges with 4 Na, and corners with 8 Re. Through its 4 O, Re shares corners with 8 Na.", "Another structure of this formula, one from our own calculations in space group Pnma, lies 16 meV per atom above the crystal.", "The relaxed crystal is itself among the listed phases, one from the Materials Project, and the Materials Project or the COD lists a sample in its space group.", "No moments survive from a start with parallel spins.", "The band gap is direct, at Γ."]}, "run_times": {"relaxation_and_ground_state": ["Our DFT code, r²SCAN single point, 3 runs (12 atoms): from 4 s (32 k-points) to 12 s (245 k-points) on 4 vCPUs (Intel Xeon), summing to 24 s.", "Our DFT code, r²SCAN relaxation (12 atoms, 75 k-points, 6 steps): 15 s on 4 vCPUs (Intel Xeon Platinum 8488C).", "Our DFT code, r²SCAN single point with band energies, 2 runs (12 atoms, 75 k-points): 3 s (bands at 3 k-points) and 8 s (bands at 80 k-points) on 4 vCPUs.", "Our DFT code, r²SCAN+SOC single point with band energies (12 atoms, 32 k-points, bands at 8 k-points): 6 s on 4 vCPUs (Intel Xeon 6975P-C).", "Together these used 3.7 vCPU-minutes."]}}